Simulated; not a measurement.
{"formula": "Cu3MgO4", "space_group": "Pmm2", "property": "altermagnetism and spin splitting", "method": {"name": "r²SCAN+U (U = 3 eV on Cu)", "program": "dft", "known_error": "Its classing of a given order agreed with a second analysis for all 137 antiferromagnets in our tests, so it is as sure as the calculated order and structure."}, "notes": ["The remaining notes are on the crystal's structure and ground state.", "In our tests on ten oxides and oxychlorides of divalent Cu, the gap in r²SCAN with a U missed measured ones by 0.4 eV on average, and was from 1.0 too narrow to 0.4 too wide.", "r²SCAN+U can choose the wrong magnetic order, or give one to a crystal that really has none."], "values": {"is_altermagnet": false, "largest_spin_moment_within_a_sphere_μB": 0.69}, "structure": {"cell": {"a": 3.974, "b": 18.773, "c": 3.195}, "sites": [["Cu", "1a", 0, 0, 0], ["Cu", "2g", 0, 0.1686, 0.1819], ["Cu", "2g", 0, 0.332, 0.1832], ["Cu", "2h", 0.5, 0.083, 0.5468], ["Cu", "2h", 0.5, 0.4183, 0.5289], ["Mg", "1b", 0, 0.5, 0.9847], ["Mg", "2h", 0.5, 0.2504, 0.7274], ["O", "1c", 0.5, 0, 0.9134], ["O", "1d", 0.5, 0.5, 0.8948], ["O", "2g", 0, 0.0797, 0.4929], ["O", "2g", 0, 0.2504, 0.8167], ["O", "2g", 0, 0.4232, 0.4732], ["O", "2h", 0.5, 0.173, 0.2422], ["O", "2h", 0.5, 0.327, 0.2389]], "relaxed_in": "r²SCAN+U (U = 3 eV on Cu)", "starting_structure": "a calculated one from the Alexandria database"}, "ground_state": {"method": "r²SCAN+U", "program": "dft", "energy_above_hull_meV_per_atom": 39, "magnetic_order": "antiferromagnetic"}, "notes_on_the_results": {"notes": ["In the calculated order, spins are opposed in half of the Cu3–Cu5 pairs at 2.79 Å and in half of the Cu2–Cu4 pairs at 2.81 Å. An element's sites are numbered as they come in the structure. The real crystal's pattern can be another.", "It isn't an altermagnet, since a translation takes one spin's atoms to the other's, which makes the two spins' bands the same at every k-point. None of the orders that were searched is one."]}}